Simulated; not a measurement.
{"formula": "Sc4SiC2Bi", "space_group": "P-6m2", "property": "plasma frequency and Fermi velocity", "method": {"name": "r²SCAN", "program": "The DFT code and BoltzTraP2 26.3.1", "known_error": "In our tests on 28 metals, its plasma frequencies missed the measured ones by 13% in the median and were mostly too high, most of all in the magnets Fe and FeSn, at 1.7 and 2.6 times the measured."}, "notes": ["BoltzTraP2 interpolated the bands from 840 irreducible k-points. The sums over the Fermi surface are at 300 K, without spin–orbit coupling. The plasma frequency is Drude's, unscreened. All electrons are taken to have one mean free path λ, which isn't calculated. Correlations that make electrons heavier are left out."], "values": {"plasma_frequency_eV": 4.68, "rms_fermi_velocity_1e5_m_per_s": 6.74, "resistivity_times_mean_free_path_1e-16_ohm_m2": 19.0, "lowest_plasma_frequency_eV": 1.2, "highest_plasma_frequency_eV": 5.66, "resistivity_times_mean_free_path_along_best_axis_1e-16_ohm_m2": 13.1, "resistivity_times_mean_free_path_along_worst_axis_1e-16_ohm_m2": 196}, "structure": {"cell": {"a": 3.39, "c": 14.165}, "sites": [["Sc", "2g", 0, 0, 0.32], ["Sc", "2h", "1/3", "2/3", 0.1491], ["Si", "1a", 0, 0, 0], ["C", "2i", "2/3", "1/3", 0.2408], ["Bi", "1d", "1/3", "2/3", 0.5]], "relaxed_in": "r²SCAN", "starting_structure": "a calculated one from the Open Quantum Materials Database"}, "ground_state": {"method": "r²SCAN", "program": "dft", "energy_above_hull_meV_per_atom": 47, "magnetic_order": "none"}, "notes_on_the_results": {"notes": ["The plasma frequency is 5.66 eV in the ab plane and 1.20 along c, with a root mean square of 4.68. On their own k-mesh, these sums have 0.32 states per eV and atom at the Fermi level.", "The resistivity times λ is 13.1 × 10⁻¹⁶ Ω m² in the ab plane and 196 along c, with a harmonic mean of 19.0."]}, "run_times": {"this_property": ["r²SCAN single point with band energies, 2 runs (8 atoms, 432 k-points): 20 s (bands at 72 k-points) and 26 s (bands at 120 k-points) on 4 vCPUs (AMD EPYC).", "r²SCAN single point with band energies, 5 runs (8 atoms, 432 k-points): from 11 s (bands at 300 k-points) to 20 s (bands at 840 k-points) on 16 vCPUs (AMD EPYC), summing to 74 s.", "BoltzTraP2, band interpolation and Boltzmann transport, 4 runs (8 atoms, 5 bands): from 7 s (72 irreducible k-points) to 13 s (840 irreducible k-points) on 4 vCPUs (Intel Xeon), summing to 41 s.", "Together these used 26 vCPU-minutes."]}}